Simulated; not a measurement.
{"formula": "CdGa2I6", "space_group": "R3", "property": "spin–orbit splittings at the band edges", "method": {"name": "r²SCAN with spin–orbit coupling", "program": "dft", "known_error": "In our tests on 11 semiconductors with no atom heavier than tellurium, r²SCAN's split-off energies were typically 5% under the measured ones (in Carrier and Wei, arXiv:cond-mat/0403409), while its gaps are usually too narrow, and its spin splittings have had only one test against measurement (Sakano et al., arXiv:1205.3005)."}, "notes": ["The bands, and so the gap, were made self-consistent with spin–orbit coupling, with no atom moved.", "Coordinates of k are in the reciprocal axes of the conventional cell.", "The remaining notes are on the crystal's structure and ground state.", "The gap of a halide in r²SCAN+rVV10 is typically 25 to 35% too narrow, by our tests."], "values": {"r²SCAN_gap_without_the_coupling_eV": 2.09, "r²SCAN_gap_with_the_coupling_eV": 2.01, "valence_top_at": "near k = (0.5, −0.47, 1.01)", "conduction_bottom_at": "near k = (0, 0.01, 0.1)", "valence_spin_splitting_meV": 6, "valence_spin_splitting_coefficient_α_eV_Å": 0.13, "conduction_spin_splitting_meV": 16, "conduction_spin_splitting_coefficient_α_eV_Å": 0.3}, "structure": {"cell": {"a": 7.231, "c": 22.468}, "sites": [["Cd", "3a", 0, 0, 0], ["Ga", "3a", 0, 0, 0.2802], ["Ga", "3a", 0, 0, 0.3852], ["I", "9b", -0.0042, 0.6781, 0.9115], ["I", "9b", -0.0021, 0.3189, 0.0884]], "relaxed_in": "r²SCAN+rVV10", "starting_structure": "a guess, made by putting other elements into another crystal's structure, and relaxing or resizing it with learned potentials"}, "ground_state": {"method": "r²SCAN+rVV10", "program": "dft", "energy_above_hull_meV_per_atom": 0, "magnetic_order": "none"}, "notes_on_the_results": {"notes": ["Without the coupling, neither edge is a threefold level that lies clear of the other bands, so no split-off energy is given.", "Spins at the valence edge: the band's two branches lie 6.2 meV apart. The edge lies 0.028 Å⁻¹ from the zone-boundary point k = (0, 0.5, 1), where time reversal makes them meet, and under 1 meV higher than the band there. Near that point they part by 2αk, with a linear coefficient α of 0.13 eV Å roughly along [1 0 0], 0.07 roughly along [1 3 −1], and next to nothing at right angles to both. The spins mix Rashba's pattern with a radial one. Their component along any one axis makes up at most 76% of their squared length, with each direction of k weighted by its splitting squared. The points that are equivalent to it, or nearly, have other axes, and over them all the share is 36%. Rashba's pattern makes up 18% of the spins' squared length, with the same weights.", "Spins at the conduction edge: the band's two branches lie 16 meV apart. The edge lies 0.028 Å⁻¹ from Γ, where time reversal makes them meet, and 2.9 meV lower than the band there. Near Γ they part by 2αk, with a linear coefficient α of 0.30 eV Å in every direction. The spins point towards the point or away from it, in a radial pattern, one way where k lies along [0 0 1] and the other way where it lies across that. Their component along any one axis makes up at most 39% of their squared length, with each direction of k weighted by its splitting squared. Rashba's pattern makes up 13% of the spins' squared length, with the same weights."]}, "run_times": {"this_property": ["r²SCAN single point, 2 runs (9 atoms): 10 s (25 k-points) and 24 s (100 k-points) on 4 vCPUs (Intel Xeon).", "r²SCAN single point with band energies, 3 runs (9 atoms, 25 k-points): from 23 s (bands at 30 k-points) to 33 s (bands at 55 k-points) on 4 vCPUs (Intel Xeon), summing to 88 s.", "r²SCAN+SOC single point with band energies (9 atoms, 25 k-points, with a search for the band edges over many further k-points): 49 s on 16 vCPUs (Intel Xeon).", "Together these used 21 vCPU-minutes."]}}